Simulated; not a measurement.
{"formula": "MgPSe2S", "space_group": "C2/m", "property": "band gap", "method": {"name": "HSE06, without phonons or spin–orbit coupling, but for the values that name the coupling", "program": "dft", "known_error": "In our tests on 150 semiconductors to which it gave 1 to 4 eV, HSE06 missed the measured gap by 0.3 eV on average, and was up to about 1 eV too narrow in ionic ones."}, "notes": ["HSE06's band edges were sought on its k-mesh, at points where the ground state's bands lie at or near their edges, and where its own levels pointed to a narrower gap. So a place that symmetry doesn't fix is usually taken from those bands, and is only rough.", "Coordinates of k are in the reciprocal axes of the conventional cell."], "structure": {"cell": {"a": 6.226, "b": 10.993, "c": 6.979, "beta": 105.9}, "sites": [["Mg", "4g", 0, 0.1645, 0], ["P", "4i", 0.4583, 0, 0.8356], ["Se", "8j", 0.2405, 0.3353, 0.259], ["S", "4i", 0.2449, 0, 0.2342]], "relaxed_in": "r²SCAN+rVV10", "starting_structure": "a calculated one, made by putting other elements into a structure from the Materials Project or the Crystallography Open Database and relaxing it with the learned potential PET-OMat"}, "values": {"band_gap_eV": 3.13, "gap_type": "indirect, but nearly direct", "valence_top_at": "near k = (0.28, 1, −0.26)", "conduction_bottom_at": "near k = (0.68, 0, −0.5)", "least_direct_gap_eV": 3.15, "least_direct_gap_at": "near k = (0.3, 1, −0.37)", "band_gap_with_spin_orbit_eV": 3.11}, "ground_state": {"method": "r²SCAN+rVV10", "program": "dft", "energy_above_hull_meV_per_atom": 3, "band_gap_eV": 2.53, "magnetic_order": "none"}, "notes_on_the_results": {"notes": ["At their nearest, the two edges' k-points lie 0.22 Å⁻¹ apart.", "The gap with spin–orbit coupling is HSE06's, less the 0.02 eV that the coupling takes from the gap in r²SCAN on this structure."]}, "run_times": {"this_property": ["HSE06 single point with band energies (10 atoms, 45 k-points, bands at 10 k-points): 15 s on 16 vCPUs (AMD EPYC).", "r²SCAN single point, 2 runs (10 atoms): 6 s (45 k-points) and 16 s (180 k-points) on 4 vCPUs (AMD EPYC).", "r²SCAN single point with band energies, 5 runs (10 atoms, 45 k-points): from 6 s (bands at 10 k-points) to 18 s (bands at 70 k-points) on 4 vCPUs (AMD EPYC), summing to 64 s.", "r²SCAN+SOC single point with band energies (10 atoms, 45 k-points, with a search for the band edges over many further k-points): 12 s on 16 vCPUs (AMD EPYC).", "Together these used 13 vCPU-minutes.", "Of these, the runs added for a study of the band edges with spin–orbit coupling (methods run: r²SCAN, r²SCAN+SOC) used 8.9 vCPU-minutes.", "A calculation may also rest on runs that weren't added for it."]}}